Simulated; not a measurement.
{"formula": "CsI", "space_group": "Pm-3m", "property": "band gap", "method": {"name": "HSE06, without phonons or spin–orbit coupling, but for the values that name the coupling", "program": "dft"}, "notes": ["The change that spin–orbit coupling makes to the gap is from HSE06 made self-consistent with it."], "caution": "The crystal's structure or ground state is in some doubt; see the notes after the results.", "structure": {"cell": {"a": 4.536}, "sites": [["Cs", "1a", 0, 0, 0], ["I", "1b", 0.5, 0.5, 0.5]], "relaxed_in": "r²SCAN+rVV10", "starting_structure": "a measured one from the Crystallography Open Database"}, "values": {"band_gap_eV": 4.96, "gap_type": "indirect", "valence_top_at": "M", "conduction_bottom_at": "Γ", "least_direct_gap_eV": 5.05, "least_direct_gap_at": "Γ", "band_gap_with_spin_orbit_eV": 4.69, "gap_type_with_spin_orbit": "direct, or nearly so", "least_direct_gap_with_spin_orbit_eV": 4.69}, "measured": ["The measured band gap is 6.14 eV, at 9 K, by three-photon spectroscopy, on a single crystal, taken here to be of the form with space group Pm-3m (Lipp et al., Physical Review B, 2005).", "A measured gap includes the effects of vibrations and of spin–orbit coupling, which usually narrow it, and an optical one is lower again by the exciton's binding. Where the gap is indirect, a value that isn't said to be direct or indirect may be the lowest direct gap.", "Measured: band gap 6.2 eV.", "Measured: band gap 6.4 eV.", "Measured: band gap 6.4 eV (host lattice of activated phosphor).", "Measured: band gap 6.1 eV (CsCl type)."], "ground_state": {"method": "r²SCAN+rVV10", "program": "dft", "energy_above_hull_meV_per_atom": 0, "band_gap_eV": 4.53, "band_gap_with_spin_orbit_eV": 4.28, "magnetic_order": "none"}, "notes_on_the_results": {"notes": ["The remaining notes are on the crystal's structure and ground state.", "Only estimates put some other structures of this formula higher, so one may still be lower. They rest partly on stored DFT results in the DFT code's r²SCAN, shifted by a fit to the scale of the DFT code's r²SCAN+rVV10, and partly on a structure that a learned potential relaxed, and DFT didn't."], "on_the_method": {"known_error": "In our tests on ten ionic halides to which it gave 4 to 6 eV, HSE06 was 1.1 to 2.6 eV narrower than the measured band gap."}}, "run_times": {"this_property": ["HSE06 single point with band energies, 2 runs (2 atoms, 54 k-points): 6 s (bands at 1 k-point) and 7 s (bands at 2 k-points) on 16 vCPUs (AMD EPYC).", "HSE06+SOC single point with band energies (2 atoms, 54 k-points, bands at 1 k-point): 13 s on 16 vCPUs (AMD EPYC).", "Together these used 6.9 vCPU-minutes."]}}